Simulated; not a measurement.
{"material": "Cu(111) on VSi-ended V₃Si(001) (A15 structure)", "family": "metal films on silicides and a germanide", "design": {"metal": "Cu(111)", "substrate": "V3Si(001):VSi"}, "interface": "Cu(111) on VSi-ended V₃Si(001) (A15 structure)", "metal_structure": "fcc", "model": "A clean film on a clean face, at 0 K. It is strained to a common cell with at least six of its atoms to a layer, and never to a smaller one or a multiple of that, even where the two lattices match, so it usually meets the face at many different sites. The work of adhesion is the work to part them, or twice the metal's surface energy if that is less. The contact angle follows from it by the Young–Dupré equation.", "method": "r²SCAN+rVV10 with PAW at 450 eV, in the DFT code. The learned potential PET-MAD searched for the face's reconstruction and the film's placing, and DFT relaxed the lowest that it found, with the ceramic's lower half held and the film's outer layers rigid. There is no dipole correction. Each material's crystal and surface energy, and an insulator's band edges, were calculated once beforehand, and aren't among this design's timed runs.", "check_against_measurements": {"summary": "No measurement of wetting was found for these crystals, so the values are unchecked. On insulating oxides and halides, the same method's changes were 0.73 J/m² off, against 0.84 for predicting none.", "properties": {}}, "warnings": ["This face's ending names its highest atoms, or an ionic crystal's highest cation, which needn't make up its whole outer plane."], "caution": "Some of these results are doubtful; see the notes after them.", "work_of_adhesion_J_per_m2": 3.65, "work_to_part_J_per_m2": 3.65, "work_to_part_before_sides_relax_J_per_m2": 3.97, "work_to_part_by_PET_MAD_J_per_m2": 3.06, "given_back_as_sides_relax_J_per_m2": {"film": 0.23, "ceramic": 0.08}, "contact_angle_degrees": 14, "metal_surface_energy_J_per_m2": 1.85, "ceramic_surface_energy_mean_of_both_faces_J_per_m2": 2.97, "first_layer_above_highest_ceramic_atom_angstrom": 2.05, "first_layer_to_nearest_ceramic_atom": {"Cu–V": {"least_angstrom": 2.41, "mean_angstrom": 2.57, "film_atoms": 15, "film_atoms_near_the_least": 11, "near_means_within_angstrom": 0.35}, "Cu–Si": {"least_angstrom": 2.31, "mean_angstrom": 2.79, "film_atoms": 15, "film_atoms_near_the_least": 8, "near_means_within_angstrom": 0.35}}, "in_the_top_angstrom_of_a_cell_of_the_bare_face": "1 Si and 3 V", "area_angstrom2": 87.2, "film_principal_strains": [0.0488, 0.0092], "angle_as_laid_between_film_shortest_in_plane_bond_and_face_shortest_repeat_degrees": 14.0, "k_mesh": [3, 3, 1], "crystals": ["V₃Si is indexed in Pm-3n, with a = 4.668 Å, as DFT relaxed it. It started from the Crystallography Open Database's entry 2300555, which PET-MAD relaxed first."], "structure_relaxed_by_PET_MAD": {"cell_angstrom": [[9.337, 0.0, 0.0], [0.0, 9.337, 0.0], [0.0, 0.0, 27.255]], "elements": ["V", "V", "V", "V", "V", "V", "V", "V", "Si", "Si", "Si", "Si", "V", "V", "V", "V", "V", "V", "V", "V", "V", "V", "V", "V", "Si", "Si", "Si", "Si", "V", "V", "V", "V", "V", "V", "V", "V", "V", "V", "V", "V", "Si", "Si", "Si", "Si", "V", "V", "V", "V", "V", "V", "V", "V", "V", "V", "V", "V", "Si", "Si", "Si", "Si", "V", "V", "V", "V", "Cu", "Cu", "Cu", "Cu", "Cu", "Cu", "Cu", "Cu", "Cu", "Cu", "Cu", "Cu", "Cu", "Cu", "Cu", "Cu", "Cu", "Cu", "Cu", "Cu", "Cu", "Cu", "Cu", "Cu", "Cu", "Cu", "Cu", "Cu", "Cu", "Cu", "Cu", "Cu", "Cu", "Cu", "Cu", "Cu", "Cu", "Cu", "Cu", "Cu", "Cu", "Cu", "Cu", "Cu", "Cu", "Cu", "Cu", "Cu", "Cu", "Cu", "Cu", "Cu", "Cu", "Cu", "Cu", "Cu", "Cu", "Cu", "Cu", "Cu"], "positions_angstrom": [[2.308, 5.755, 13.457], [2.424, 1.111, 13.527], [6.899, 5.904, 13.509], [7.067, 1.262, 13.53], [2.43, 8.108, 13.513], [2.277, 3.417, 13.539], [7.032, 8.258, 13.441], [6.913, 3.569, 13.513], [9.42, 9.308, 13.548], [9.254, 4.709, 13.551], [4.763, 9.395, 13.513], [4.576, 4.607, 13.513], [9.339, 7.007, 12.594], [9.34, 2.34, 12.62], [4.67, 7.004, 12.605], [4.671, 2.335, 12.44], [1.19, -0.02, 11.256], [1.162, 4.652, 11.28], [5.863, 0.016, 11.226], [5.837, 4.685, 11.257], [3.505, -0.016, 11.26], [3.478, 4.654, 11.228], [8.18, 0.017, 11.279], [8.154, 4.689, 11.255], [2.332, 6.989, 11.256], [2.322, 2.316, 11.265], [7.005, 7.016, 11.251], [7.018, 2.354, 11.26], [0.003, 7.004, 10.132], [0.004, 2.337, 10.137], [4.67, 7.004, 10.126], [4.67, 2.336, 10.108], [2.334, 5.836, 8.934], [2.334, 1.167, 8.934], [7.003, 5.836, 8.934], [7.003, 1.167, 8.934], [2.334, 8.17, 8.934], [2.334, 3.501, 8.934], [7.003, 8.17, 8.934], [7.003, 3.501, 8.934], [0.0, 0.0, 8.934], [0.0, 4.668, 8.934], [4.668, 0.0, 8.934], [4.668, 4.668, 8.934], [9.337, 7.002, 7.685], [9.337, 2.334, 7.685], [4.668, 7.002, 7.685], [4.668, 2.334, 7.685], [1.12, 0.0, 6.643], [1.12, 4.669, 6.643], [5.788, 0.0, 6.643], [5.788, 4.669, 6.643], [3.548, 9.336, 6.643], [3.548, 4.668, 6.643], [8.217, 9.336, 6.643], [8.217, 4.668, 6.643], [2.334, 7.002, 6.595], [2.334, 2.334, 6.595], [7.003, 7.002, 6.595], [7.003, 2.334, 6.595], [0.0, 7.002, 5.5], [0.0, 2.334, 5.5], [4.669, 7.002, 5.5], [4.669, 2.334, 5.5], [14.011, 11.704, 15.052], [11.541, 11.233, 15.81], [18.298, 10.516, 15.51], [15.731, 9.725, 15.721], [14.81, 14.15, 15.65], [12.296, 13.694, 15.729], [9.748, 12.912, 15.55], [16.49, 12.172, 15.805], [15.205, 16.636, 15.545], [12.79, 16.124, 15.566], [10.278, 15.514, 15.52], [17.251, 14.676, 15.68], [13.213, 9.265, 15.652], [10.756, 18.059, 15.683], [17.727, 17.231, 15.501], [15.388, 11.202, 17.708], [12.964, 10.638, 17.694], [10.418, 10.049, 17.706], [17.295, 9.383, 17.628], [16.085, 13.729, 17.714], [13.622, 13.077, 17.667], [11.092, 12.584, 17.726], [17.98, 11.877, 17.686], [16.652, 16.231, 17.613], [14.162, 15.574, 17.644], [11.682, 15.052, 17.669], [18.587, 14.372, 17.688], [14.74, 18.036, 17.688], [12.27, 17.492, 17.664], [9.777, 16.856, 17.653], [16.847, 10.805, 19.699], [14.357, 10.182, 19.699], [11.867, 9.56, 19.699], [9.377, 8.937, 19.699], [17.469, 13.295, 19.699], [14.979, 12.672, 19.699], [12.49, 12.05, 19.699], [10.0, 11.427, 19.699], [18.092, 15.784, 19.699], [15.602, 15.162, 19.699], [13.112, 14.54, 19.699], [10.622, 13.917, 19.699], [16.224, 17.652, 19.699], [13.734, 17.029, 19.699], [11.245, 16.407, 19.699], [13.942, 11.635, 21.755], [11.452, 11.012, 21.755], [18.299, 10.39, 21.755], [15.809, 9.767, 21.755], [14.564, 14.125, 21.755], [12.075, 13.502, 21.755], [9.585, 12.88, 21.755], [16.432, 12.257, 21.755], [15.187, 16.614, 21.755], [12.697, 15.992, 21.755], [10.207, 15.37, 21.755], [17.054, 14.747, 21.755], [13.32, 9.145, 21.755], [10.83, 17.859, 21.755], [17.677, 17.237, 21.755]]}, "structure_relaxed_by_DFT": {"cell_angstrom": [[9.337, 0.0, 0.0], [0.0, 9.337, 0.0], [0.0, 0.0, 27.255]], "elements": ["V", "V", "V", "V", "V", "V", "V", "V", "Si", "Si", "Si", "Si", "V", "V", "V", "V", "V", "V", "V", "V", "V", "V", "V", "V", "Si", "Si", "Si", "Si", "V", "V", "V", "V", "V", "V", "V", "V", "V", "V", "V", "V", "Si", "Si", "Si", "Si", "V", "V", "V", "V", "V", "V", "V", "V", "V", "V", "V", "V", "Si", "Si", "Si", "Si", "V", "V", "V", "V", "Cu", "Cu", "Cu", "Cu", "Cu", "Cu", "Cu", "Cu", "Cu", "Cu", "Cu", "Cu", "Cu", "Cu", "Cu", "Cu", "Cu", "Cu", "Cu", "Cu", "Cu", "Cu", "Cu", "Cu", "Cu", "Cu", "Cu", "Cu", "Cu", "Cu", "Cu", "Cu", "Cu", "Cu", "Cu", "Cu", "Cu", "Cu", "Cu", "Cu", "Cu", "Cu", "Cu", "Cu", "Cu", "Cu", "Cu", "Cu", "Cu", "Cu", "Cu", "Cu", "Cu", "Cu", "Cu", "Cu", "Cu", "Cu", "Cu", "Cu"], "positions_angstrom": [[2.338, 5.773, 13.45], [2.378, 1.11, 13.524], [6.932, 5.919, 13.509], [7.032, 1.272, 13.52], [2.4, 8.094, 13.509], [2.31, 3.411, 13.524], [7.0, 8.245, 13.443], [6.954, 3.568, 13.514], [9.376, 9.301, 13.514], [9.298, 4.714, 13.52], [4.727, 9.392, 13.477], [4.609, 4.613, 13.483], [9.336, 7.007, 12.582], [9.339, 2.339, 12.611], [4.667, 7.003, 12.608], [4.669, 2.335, 12.44], [1.176, -0.014, 11.254], [1.162, 4.66, 11.256], [5.851, 0.017, 11.228], [5.837, 4.68, 11.24], [3.499, -0.008, 11.239], [3.485, 4.655, 11.229], [8.175, 0.013, 11.254], [8.162, 4.687, 11.254], [2.331, 6.993, 11.226], [2.322, 2.319, 11.242], [7.006, 7.015, 11.225], [7.015, 2.353, 11.238], [-0.0, 7.004, 10.106], [0.0, 2.336, 10.108], [4.668, 7.004, 10.101], [4.668, 2.335, 10.09], [2.334, 5.836, 8.934], [2.334, 1.167, 8.934], [7.003, 5.836, 8.934], [7.003, 1.167, 8.934], [2.334, 8.17, 8.934], [2.334, 3.501, 8.934], [7.003, 8.17, 8.934], [7.003, 3.501, 8.934], [0.0, 0.0, 8.934], [0.0, 4.668, 8.934], [4.668, 0.0, 8.934], [4.668, 4.668, 8.934], [9.337, 7.002, 7.685], [9.337, 2.334, 7.685], [4.668, 7.002, 7.685], [4.668, 2.334, 7.685], [1.12, 0.0, 6.643], [1.12, 4.669, 6.643], [5.788, 0.0, 6.643], [5.788, 4.669, 6.643], [3.548, 9.336, 6.643], [3.548, 4.668, 6.643], [8.217, 9.336, 6.643], [8.217, 4.668, 6.643], [2.334, 7.002, 6.595], [2.334, 2.334, 6.595], [7.003, 7.002, 6.595], [7.003, 2.334, 6.595], [0.0, 7.002, 5.5], [0.0, 2.334, 5.5], [4.669, 7.002, 5.5], [4.669, 2.334, 5.5], [14.02, 11.695, 15.06], [11.561, 11.237, 15.794], [18.331, 10.506, 15.48], [15.759, 9.692, 15.695], [14.819, 14.141, 15.621], [12.282, 13.702, 15.699], [9.732, 12.882, 15.506], [16.494, 12.142, 15.785], [15.209, 16.616, 15.534], [12.786, 16.126, 15.554], [10.282, 15.498, 15.496], [17.247, 14.641, 15.665], [13.219, 9.251, 15.621], [10.77, 18.053, 15.672], [17.733, 17.198, 15.475], [15.377, 11.188, 17.656], [12.965, 10.624, 17.655], [10.418, 10.052, 17.665], [17.31, 9.372, 17.584], [16.083, 13.712, 17.679], [13.619, 13.06, 17.608], [11.083, 12.585, 17.681], [17.981, 11.875, 17.645], [16.656, 16.214, 17.574], [14.159, 15.56, 17.607], [11.682, 15.049, 17.629], [18.586, 14.368, 17.646], [14.741, 18.026, 17.646], [12.274, 17.482, 17.632], [9.78, 16.856, 17.614], [16.843, 10.797, 19.643], [14.353, 10.175, 19.643], [11.863, 9.552, 19.643], [9.374, 8.93, 19.643], [17.466, 13.287, 19.643], [14.976, 12.665, 19.643], [12.486, 12.042, 19.643], [9.996, 11.42, 19.643], [18.088, 15.777, 19.643], [15.598, 15.154, 19.643], [13.108, 14.532, 19.643], [10.618, 13.91, 19.643], [16.221, 17.644, 19.643], [13.731, 17.022, 19.643], [11.241, 16.399, 19.643], [13.938, 11.627, 21.699], [11.448, 11.005, 21.699], [18.296, 10.382, 21.699], [15.806, 9.76, 21.699], [14.561, 14.117, 21.699], [12.071, 13.495, 21.699], [9.581, 12.872, 21.699], [16.428, 12.25, 21.699], [15.183, 16.607, 21.699], [12.693, 15.984, 21.699], [10.204, 15.362, 21.699], [17.051, 14.74, 21.699], [13.316, 9.137, 21.699], [10.826, 17.852, 21.699], [17.673, 17.229, 21.699]]}, "notes_on_the_results": {"known_limit": "The work to part is the strained film's, while the metal's surface energy is the unstrained one. The contact angle, the cap on the work of adhesion and any interface energy therefore mix the two, and may be biased where the strain changes the film's area by over 5%, as it does in this cell. The size of that bias wasn't calculated. "}, "run_times": ["search of a film's placings with PET-MAD (124 atoms): 96 s on 16 vCPUs (AMD EPYC).", "r²SCAN+rVV10 relaxation of a slab, 5 runs (60 to 124 atoms): 37 to 415 s each on 16 vCPUs (AMD EPYC)."]}